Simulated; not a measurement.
{"defect": "interstitial O", "place": "0.1 Å into the monoclinic HfO₂ from interface 1, monoclinic HfO₂(001) under amorphous SiO₂", "stack": "monoclinic HfO₂(001) on amorphous SiO₂", "series": ["interstitial O in a stack of monoclinic HfO₂(001) on amorphous SiO₂, by its depth at interface 1, monoclinic HfO₂(001) under amorphous SiO₂"], "model": "The clean cell has 267 atoms and is 11.5 × 11.6 Å in the plane. It repeats 13 Å of monoclinic HfO₂ and 14 Å of amorphous SiO₂, with no vacuum. The periodic stack has 13 Å of monoclinic HfO₂(001), at its own lattice, and 14 Å of amorphous SiO₂, with two abrupt interfaces and no hydrogen. The glass was melted and quenched between the crystal's faces, with springs to keep the crystal whole, on the learned potential NEP89, and then annealed on the learned potential PET-MAD, while a restraint kept the layers from polarising along the normal. This one was chosen from 8 that r²SCAN relaxed, by their energies, gaps, built-in fields and odd coordinations. r²SCAN aged it by keeping whichever of 377 local disturbances lowered it, and relaxed its atoms and its period. It is one model of many possible local structures.", "method": "Plane-wave PAW DFT in our DFT code, with waves that fade out about a cutoff of 510 eV and end at 561, the one k-point (¼, ¼, ¼) and 0.01 eV of Gaussian smearing. The meta-GGA r²SCAN and the screened hybrid HSE06 each relaxed all the atoms, at a fixed lattice. The learned potential PET-MAD, which knows no charge, relaxed 74 starts near this site and proposed 29 forms. Rough neutral single points, and then the relaxed states' orbitals, suggested which charges could be stable with the Fermi level between about -0.5 and 6.9 eV on HSE06's scale below. No charge past ±4 was tried, nor past ±2 in a cell that differs from the clean one only by an O atom or an added H. r²SCAN relaxed the likeliest forms, and some that were built by rule, with the charge +2, +1, 0, −1 or −2. In each charge that it held, it also relaxed any new form among the lowest two that another learned potential found from those forms and 32 or more distortions. That search had two rounds, whose starts and forms are counted together, repeats included. The second had more and other distortions, and handed up to twice as many forms to r²SCAN. HSE06 relaxed the lowest of them and further starts, with the charge +2, +1, 0, −1 or −2. Each charge's lowest state was then solved again, in every functional, with a free spin and a search for lower electronic states. A charge counts only if it stays at the defect. Its periodic images are removed by this study's own solution of Komsa and Pasquarello's model, with a Gaussian charge and a fitted dipole between layers of calculated permittivity, lined up at the far atoms. As a check, HSE06 relaxed each state again in a cell of twice the area, without that search. A layer's band edges are calculated apart, in the same functional on a k-mesh, and lined up by the potential at its inner atoms. They are the bulk material's, and lack a thin layer's confinement, though a monolayer's are those of the lone sheet. A crystal's have r²SCAN's shift from spin–orbit coupling, which nothing else has, and a glass's lie in the tails of its bands. No energy has vibrations or temperature.", "known_errors": "Against 10 measured levels of dangling bonds at Si and SiC under SiO₂, HSE06 was 0.58 eV off on average (28% of the gap). That failed our check, as it did no better between like cases than predicting no change. On Si its +1/0 levels were on average 0.31 eV too low (28%), and its 0/−1 levels 0.13 eV too high (12%). On SiC those of a C adatom over a second-layer C, which may not be the measured centre, were 2.01 eV too high (62%). Against 46 measured levels of main-group defects in bulk crystals, placed in the middle of such stacks' channels, HSE06 gave a value for 43, and was 0.13 eV off on average (7% of the gap). That missed our marks, but beat predicting no change between like cases. Against 24 measured levels of transition metals placed likewise, HSE06 was 0.18 eV off on average (13% of the gap). That passed our check. Against 9 measured levels in insulators, which are less surely assigned, HSE06 gave a value for 7, and was 0.54 eV off on average (8% of the insulator's calculated gap), mostly too low. That missed our marks, but beat predicting no change between like cases. Against 36 measured valence offsets at insulators, HSE06 was 0.73 eV off on average (36% of their size), mostly too low. That missed our marks, but beat predicting no change between like cases. HSE06's isotropic hyperfine couplings were a median of 22% from 9 measured ones. That missed our marks, but beat predicting no change between like cases. This stack's HSE06 barrier for holes from monoclinic HfO₂ into amorphous SiO₂, as a mean over its interfaces, is 0.44 eV (43%) under the median of 2 laboratories' measurements. A 4×4 k-mesh moved r²SCAN's formation energies of seven defects by up to 0.03 eV (about 1%) in a stack on Si that is 12 Å wide, and a Si vacancy's by 0.18 eV (about 5%) in one of 11 Å. The search for forms had one round unless the method says two, and it can miss a lower one, above all in a glass. After one round, a harder search put some charge over 0.1 eV lower in r²SCAN in 18 of 70 random defects, by 0.55 eV on average (19% of those formation energies) and up to 1.3. After two, a third round did so in 8 of 50 others, by 0.47 eV on average (23% of those formation energies) and up to 1.0. A state with fewer than two unpaired electrons had our DFT code's light search for lower electronic states, and its standard one lowered none of 180 such states. In 139 defects, VASP's r²SCAN levels on the same structures differed by 0.02 eV on average (0.8% of the first layer's HSE06 gap).", "notes": ["In HSE06 these atoms have left their sites in the clean stack, by up to 3.4 Å: in charge +2, O149; in charge 0, −1 and −2, Si161. The energies and levels of such a charge include that rearrangement.", "In HSE06's charge −1 and −2 the stack has rebonded well beyond the defect, and an atom over 5 Å away has moved by over 1 Å. Its energy and levels include that rearrangement.", "In HSE06's charge 0 the added atom has displaced one of the stack's own, which leaves O249 as the interstitial. ", "In HSE06's charge +2 the added atom has pushed one of the stack's own over 2 Å away. The place given is the added atom's, and the trap may lie several Å from it.", "A cell of twice the area moves HSE06's energy of charge +2 by -0.22 eV and 0 by +0.30 eV, so the values aren't converged to better than that.", "In a cell of twice the area, charge +2 relaxed to other bonds, which is part of its change there.", "In HSE06's charge −2 the atoms that have moved or rebonded reach nearly or right across the cell, so that form may need its own periodic images. ", "The defect may have further levels in its own layer's wider gap, since a charge whose orbital lies in the bands of monoclinic HfO₂ can't be kept on it here.", "In charge +2 it lies 2.9 Å into the amorphous SiO₂ from interface 1, monoclinic HfO₂(001) under amorphous SiO₂.", "In charge +1 it lies 3.0 Å into the amorphous SiO₂ from interface 1, monoclinic HfO₂(001) under amorphous SiO₂.", "In charge −1 it lies 2.3 Å into the amorphous SiO₂ from interface 1, monoclinic HfO₂(001) under amorphous SiO₂.", "In charge −2 it lies 1.8 Å into the amorphous SiO₂ from interface 1, monoclinic HfO₂(001) under amorphous SiO₂."], "conventions": "Edges, levels and orbitals count from each functional's own valence edge of monoclinic HfO₂, where that layer comes nearest to the defect. A formation energy has the Fermi level there, and exchanges atoms with O₂ molecules. Atoms keep their numbers in the clean stack. The near atoms' places count from the defect's centre, with z across the layers. Each is at its periodic image nearest that, so a bond may cross the cell's edge. An IAO charge is an atom's charge in our DFT code's intrinsic atomic orbitals. A distortion includes any shift of whole layers against each other, which so small a cell can exaggerate.", "band_edges_eV": {"HSE06": {"monoclinic HfO₂": {"valence": 0.0, "conduction": 5.68}, "amorphous SiO₂": {"valence": -0.55, "conduction": 6.93}}, "HISS": {"monoclinic HfO₂": {"valence": 0.0, "conduction": 6.51}, "amorphous SiO₂": {"valence": -0.62, "conduction": 7.92}}, "TASK": {"monoclinic HfO₂": {"valence": 0.0, "conduction": 5.51}, "amorphous SiO₂": {"valence": -0.48, "conduction": 8.02}}, "r²SCAN": {"monoclinic HfO₂": {"valence": 0.0, "conduction": 4.58}, "amorphous SiO₂": {"valence": -0.45, "conduction": 5.91}}, "G₀W₀ from HSE06, in the bulk crystal, on HSE06's scale, with no like correction to the defect's levels": {"known_error": "G₀W₀'s edges aren't shown to be better than the hybrids'. It has no vertex terms or vibrations, its gap of Si is 1.41 eV, or 26% over the 1.12 measured at room temperature, and a start from r²SCAN made seven crystals' gaps 6 to 15% narrower.", "monoclinic HfO₂": {"valence": -0.84, "conduction": 5.76}}}, "lowest held charges as the Fermi level rises through the gap of monoclinic HfO₂": {"HSE06": ["+2", "−1", "−2"], "HISS": ["+2", "−1", "−2"], "TASK": ["+2", "−1", "−2"], "r²SCAN": ["+2", "−1", "−2"]}, "charge_transition_levels": [{"charges": "+2/+1", "eV": {"HSE06": 2.72, "HISS": 3.19, "TASK": 2.83, "r²SCAN": 1.86}, "against monoclinic HfO₂": {"in the gap": ["HSE06", "HISS", "TASK", "r²SCAN"]}, "in_HSE06": {"both_charges_can_be_the_lowest": false, "mass_weighted_distortion_angstrom_root_u": 22.2, "note": "The two charges differ in their bonds, so the distortion and any relaxation energy include that rebonding, which may have a barrier.", "from the edges of monoclinic HfO₂, eV": {"over_valence": 2.72, "under_conduction": 2.96}, "from the edges of amorphous SiO₂, eV": {"over_valence": 3.27, "under_conduction": 4.2}, "eV in a cell of twice the area": 2.96}}, {"charges": "+2/−1", "eV": {"HSE06": 2.01, "HISS": 2.51, "TASK": 1.45, "r²SCAN": 1.13}, "against monoclinic HfO₂": {"in the gap": ["HSE06", "HISS", "TASK", "r²SCAN"]}, "in_HSE06": {"both_charges_can_be_the_lowest": true, "mass_weighted_distortion_angstrom_root_u": 28.2, "note": "The two charges differ in their bonds, so the distortion and any relaxation energy include that rebonding, which may have a barrier.", "from the edges of monoclinic HfO₂, eV": {"over_valence": 2.01, "under_conduction": 3.67}, "from the edges of amorphous SiO₂, eV": {"over_valence": 2.56, "under_conduction": 4.92}, "eV in a cell of twice the area": 2.07}}, {"charges": "+1/0", "eV": {"HSE06": 1.37, "HISS": 1.88, "TASK": 1.12, "r²SCAN": 0.4}, "against monoclinic HfO₂": {"in the gap": ["HSE06", "HISS", "TASK", "r²SCAN"]}, "in_HSE06": {"both_charges_can_be_the_lowest": false, "mass_weighted_distortion_angstrom_root_u": 27.1, "that without the shift of the whole monoclinic HfO₂ against the rest": 23.4, "note": "The two charges differ in their bonds, so the distortion and any relaxation energy include that rebonding, which may have a barrier.", "from the edges of monoclinic HfO₂, eV": {"over_valence": 1.37, "under_conduction": 4.31}, "from the edges of amorphous SiO₂, eV": {"over_valence": 1.92, "under_conduction": 5.55}, "at the fixed atoms of charge +1": {"vertical_level_eV": 5.29, "relaxation_energy_eV": 3.92}, "eV in a cell of twice the area": 1.66}}, {"charges": "0/−1", "eV": {"HSE06": 1.94, "HISS": 2.47, "TASK": 0.39, "r²SCAN": 1.13}, "against monoclinic HfO₂": {"in the gap": ["HSE06", "HISS", "TASK", "r²SCAN"]}, "in_HSE06": {"both_charges_can_be_the_lowest": false, "mass_weighted_distortion_angstrom_root_u": 24.0, "that without the shift of the whole monoclinic HfO₂ against the rest": 19.4, "note": "The two charges differ in their bonds, so the distortion and any relaxation energy include that rebonding, which may have a barrier.", "from the edges of monoclinic HfO₂, eV": {"over_valence": 1.94, "under_conduction": 3.75}, "from the edges of amorphous SiO₂, eV": {"over_valence": 2.48, "under_conduction": 4.99}, "eV in a cell of twice the area": 1.59}}, {"charges": "−1/−2", "eV": {"HSE06": 2.04, "HISS": 2.78, "TASK": 1.92, "r²SCAN": 1.32}, "against monoclinic HfO₂": {"in the gap": ["HSE06", "HISS", "TASK", "r²SCAN"]}, "in_HSE06": {"both_charges_can_be_the_lowest": true, "mass_weighted_distortion_angstrom_root_u": 14.1, "note": "The two charges differ in their bonds, so the distortion and any relaxation energy include that rebonding, which may have a barrier.", "from the edges of monoclinic HfO₂, eV": {"over_valence": 2.04, "under_conduction": 3.64}, "from the edges of amorphous SiO₂, eV": {"over_valence": 2.58, "under_conduction": 4.89}, "at the fixed atoms of charge −1": {"vertical_level_eV": 4.63, "relaxation_energy_eV": 2.59}, "at the fixed atoms of charge −2": {"vertical_level_eV": 0.37, "relaxation_energy_eV": 1.67}}}], "U = E(q+1) + E(q−1) − 2E(q), in eV, by q": {"+1": {"HSE06": -1.35, "HISS": -1.31, "TASK": -1.72, "r²SCAN": -1.46}, "0": {"HSE06": 0.56, "HISS": 0.59, "TASK": -0.72, "r²SCAN": 0.72}, "−1": {"HSE06": 0.1, "HISS": 0.31, "TASK": 1.53, "r²SCAN": 0.19}}, "charge_states": [{"charge": "+2", "formation_energy_eV": {"HSE06": -2.89, "HISS": -3.96}, "in_HSE06": {"net_spin_moment_mu_B": 2, "atoms": [{"atom": "O268", "bonds_angstrom": {"O149": 1.191}, "iao_charge": 0.01}, {"atom": "O149", "bonds_angstrom": {"O268": 1.191}, "iao_charge": 0.01, "iao_charge_in_the_clean_stack": -0.86}, {"atom": "Hf41", "bonds_angstrom": {"O265": 1.992, "O105": 2.025, "O130": 2.051, "O145": 2.142, "O116": 2.16, "O94": 2.181}, "iao_charge": 1.57, "iao_charge_in_the_clean_stack": 1.59}, {"atom": "O227", "bonds_angstrom": {"Si152": 1.621, "Hf46": 2.022}, "bond_angles_degrees": [129.4], "iao_charge": -0.86, "iao_charge_in_the_clean_stack": -0.88}, {"atom": "Hf44", "bonds_angstrom": {"O191": 1.926, "O121": 1.992, "O97": 2.066, "O118": 2.071, "O135": 2.156, "O104": 2.278}, "iao_charge": 1.54, "iao_charge_in_the_clean_stack": 1.54}, {"atom": "Hf46", "bonds_angstrom": {"O122": 1.926, "O227": 2.022, "O249": 2.032, "O118": 2.036, "O106": 2.228, "O94": 2.277}, "iao_charge": 1.57, "iao_charge_in_the_clean_stack": 1.56}, {"atom": "Si161", "bonds_angstrom": {"O249": 1.598, "O211": 1.599, "O267": 1.605, "O146": 1.66}, "bond_angles_degrees": [94.2, 106.5, 108.0, 108.5, 112.6, 126.2], "iao_charge": 1.77, "iao_charge_in_the_clean_stack": 1.78}], "new_bonds_angstrom": {"Hf45–O146": 2.57, "Hf46–O94": 2.28, "O149–O268": 1.19, "Si161–O249": 1.6}, "broken_bonds_angstrom": {"Hf41–O227": 3.03, "Hf44–O149": 5.53, "Hf46–O149": 4.86, "O149–Si161": 3.95}, "largest_move_of_a_host_atom_angstrom": {"within 5 Å": 3.46, "beyond": 1.17}, "hirshfeld_spins": {"O149": 0.99, "O268": 0.98}, "hyperfine_couplings_MHz": [{"atom": "O149", "isotope": "O-17", "isotropic": -40.4, "principal_values": [-89.9, -87.2, 55.7]}, {"atom": "O268", "isotope": "O-17", "isotropic": -40.2, "principal_values": [-89.3, -86.7, 55.3]}, {"atom": "O140", "isotope": "O-17", "isotropic": -0.2, "principal_values": [-0.9, 0.0, 0.1]}, {"atom": "Si160", "isotope": "Si-29", "isotropic": 0.0, "principal_values": [-0.7, 0.3, 0.3]}], "localised_orbitals": [{"eV": -0.19, "spin": "up", "filling": 1.0, "share_on_the_near_atoms": 0.99, "largest_shares": {"O149": 0.49, "O268": 0.48}}, {"eV": -0.15, "spin": "up", "filling": 1.0, "share_on_the_near_atoms": 0.99, "largest_shares": {"O268": 0.48, "O149": 0.48}}, {"eV": 5.03, "spin": "down", "filling": 0.0, "share_on_the_near_atoms": 0.99, "largest_shares": {"O149": 0.48, "O268": 0.48}}, {"eV": 5.07, "spin": "down", "filling": 0.0, "share_on_the_near_atoms": 0.98, "largest_shares": {"O149": 0.48, "O268": 0.47}}], "included_correction_for_periodic_images_eV": 0.06, "near_atoms_angstrom": {"O211": [0.09, -0.9, -0.23], "Si161": [1.42, -0.6, -1.05], "Si163": [0.15, -1.75, 1.16], "O267": [2.29, 0.47, -0.23], "O240": [0.15, -0.73, 2.38], "O227": [-0.32, 1.91, -2.07], "O249": [1.05, -0.51, -2.6], "O237": [-2.1, 2.25, 0.09], "O149": [0.84, 2.92, 0.65], "O197": [-1.12, -2.68, 1.16], "O202": [1.6, -2.52, 1.14], "Si152": [-1.82, 2.19, -1.5], "O146": [2.38, -1.94, -1.23], "Si178": [3.71, 0.23, 0.56], "Si184": [2.92, -2.5, 0.24], "Hf46": [0.25, 0.96, -3.75], "O268": [1.96, 3.31, 0.63], "O215": [3.95, -1.37, 0.73], "O122": [-1.34, -0.07, -4.11], "O145": [-2.24, 3.57, -2.27], "O191": [3.94, 0.22, -2.9], "O106": [0.94, -0.71, -5.06], "O118": [1.94, 1.69, -4.62], "O94": [-0.46, 2.71, -5.03], "Hf44": [3.86, 1.89, -3.86], "Hf41": [-0.88, 4.4, -3.71], "O135": [3.97, 3.54, -2.48], "O265": [-0.74, 5.68, -2.2], "O130": [1.14, 4.48, -4.04], "O116": [-2.72, 3.95, -4.76], "O97": [4.13, 0.88, -5.65], "O104": [3.4, 3.81, -5.0], "O121": [-5.68, 2.22, -4.22], "O105": [-1.24, -5.57, -4.93]}}, "change of HSE06's formation energy in a cell of twice the area, eV": -0.22, "higher_forms_without_the_electronic_search": {"r²SCAN": [{"eV_higher": 1.66, "net_spin_moment_mu_B": 0, "new_bonds_angstrom": {"Hf45–O146": 2.55, "Hf46–O94": 2.27, "O133–Si171": 2.11, "O149–O268": 1.21, "Si161–O249": 1.6}, "broken_bonds_angstrom": {"Hf41–O227": 3.03, "Hf44–O149": 5.46, "Hf46–O149": 4.83, "O149–Si161": 4.0}}]}}, {"charge": "+1", "formation_energy_eV": {"HSE06": -0.17, "HISS": -0.77, "r²SCAN": 0.59}, "in_HSE06": {"net_spin_moment_mu_B": 1, "atoms": [{"atom": "O268", "bonds_angstrom": {"O267": 1.323}, "iao_charge": -0.13}, {"atom": "Si161", "bonds_angstrom": {"O149": 1.611, "O211": 1.614, "O146": 1.628, "O249": 1.647}, "bond_angles_degrees": [97.5, 102.2, 103.0, 114.0, 115.2, 120.4], "iao_charge": 1.75, "iao_charge_in_the_clean_stack": 1.78}, {"atom": "O267", "bonds_angstrom": {"O268": 1.323, "Si178": 1.699}, "bond_angles_degrees": [110.9], "iao_charge": -0.35, "iao_charge_in_the_clean_stack": -0.92}], "new_bonds_angstrom": {"Hf46–O94": 2.74, "Si161–O249": 1.65, "O267–O268": 1.32}, "broken_bonds_angstrom": {"Si161–O267": 2.71}, "largest_move_of_a_host_atom_angstrom": {"within 5 Å": 0.92, "beyond": 0.35}, "hirshfeld_spins": {"O268": 0.71, "O267": 0.24}, "hyperfine_couplings_MHz": [{"atom": "O268", "isotope": "O-17", "isotropic": -49.3, "principal_values": [-305.6, 78.2, 79.6]}, {"atom": "O267", "isotope": "O-17", "isotropic": -25.0, "principal_values": [-117.3, 19.1, 23.1]}, {"atom": "Si178", "isotope": "Si-29", "isotropic": 8.6, "principal_values": [7.3, 8.7, 9.9]}, {"atom": "O235", "isotope": "O-17", "isotropic": -2.2, "principal_values": [-4.3, -1.2, -1.0]}], "localised_orbitals": [{"eV": 0.0, "spin": "up", "filling": 1.0, "share_on_the_near_atoms": 0.98, "largest_shares": {"O268": 0.6, "O267": 0.26}}, {"eV": 0.46, "spin": "down", "filling": 1.0, "share_on_the_near_atoms": 0.99, "largest_shares": {"O268": 0.65, "O267": 0.24}}, {"eV": 4.06, "spin": "down", "filling": 0.0, "share_on_the_near_atoms": 0.99, "largest_shares": {"O268": 0.69, "O267": 0.24}}], "included_correction_for_periodic_images_eV": 0.05, "near_atoms_angstrom": {"O211": [0.42, -0.18, -0.2], "Si163": [0.09, -1.33, 0.89], "Si161": [1.54, -0.27, -1.36], "O240": [0.0, -0.65, 2.32], "O197": [-2.08, 0.5], "O202": [1.34, -2.37, 0.85], "O267": [2.58, 0.9, 0.85], "O249": [0.74, -1.03, -2.58], "O237": [-2.04, 2.23, 0.03], "O149": [1.84, 1.11, -2.13], "O146": [2.76, -1.3, -1.03], "Si152": [-1.97, 2.31, -1.59], "O268": [2.69, 2.22, 0.72], "Si184": [2.85, -2.23, 0.33], "Hf46": [0.38, 0.81, -3.61], "O215": [3.74, -1.36, 1.37], "Si178": [4.1, 0.19, 1.13]}}, "change of HSE06's formation energy in a cell of twice the area, eV": 0.01, "higher_forms_without_the_electronic_search": {"HSE06": [{"eV_higher": 0.12, "net_spin_moment_mu_B": 1, "new_bonds_angstrom": {"O149–O268": 1.31, "Si161–O249": 1.75}, "broken_bonds_angstrom": {"Hf44–O149": 3.07}}], "r²SCAN": [{"eV_higher": 0.12, "net_spin_moment_mu_B": 1, "new_bonds_angstrom": {"Hf46–O94": 2.63, "Si161–O249": 1.65, "O267–O268": 1.35}, "broken_bonds_angstrom": {"Si161–O267": 2.76}}, {"eV_higher": 0.16, "net_spin_moment_mu_B": 1, "new_bonds_angstrom": {"Hf45–O146": 2.83, "Hf46–O94": 2.79, "O133–Si171": 2.12, "O149–O268": 1.33, "Si161–O249": 1.75}, "broken_bonds_angstrom": {"Hf44–O149": 3.01}}, {"eV_higher": 0.23, "net_spin_moment_mu_B": 1, "new_bonds_angstrom": {"Hf46–O94": 2.67, "Si161–O249": 1.69, "Si178–O268": 1.72, "O267–O268": 1.33}, "broken_bonds_angstrom": {"Si178–O267": 2.61}}, {"eV_higher": 1.45, "net_spin_moment_mu_B": 1, "new_bonds_angstrom": {"Si163–O268": 1.74, "O240–O268": 1.35}, "broken_bonds_angstrom": {"Si163–O240": 2.54}}]}}, {"charge": "0", "formation_energy_eV": {"HSE06": 1.21, "HISS": 1.11, "r²SCAN": 0.99}, "in_HSE06": {"net_spin_moment_mu_B": 0, "atoms": [{"atom": "O268", "bonds_angstrom": {"Si163": 1.606, "Si161": 1.624}, "bond_angles_degrees": [155.2], "iao_charge": -0.94}, {"atom": "Hf44", "bonds_angstrom": {"O191": 1.923, "O121": 2.02, "O97": 2.074, "O118": 2.131, "O135": 2.152, "O104": 2.234}, "iao_charge": 1.54, "iao_charge_in_the_clean_stack": 1.54}, {"atom": "O149", "bonds_angstrom": {"Si161": 1.602, "Hf46": 1.974}, "bond_angles_degrees": [120.4], "iao_charge": -0.86, "iao_charge_in_the_clean_stack": -0.86}, {"atom": "O146", "bonds_angstrom": {"O249": 1.449, "Si184": 1.697, "Hf45": 2.223}, "bond_angles_degrees": [67.1, 122.1, 131.7], "iao_charge": -0.47, "iao_charge_in_the_clean_stack": -0.93}, {"atom": "Si161", "bonds_angstrom": {"O149": 1.602, "O211": 1.619, "O268": 1.624, "O267": 1.63}, "bond_angles_degrees": [101.4, 102.9, 106.7, 107.2, 114.9, 124.4], "iao_charge": 1.8, "iao_charge_in_the_clean_stack": 1.78}, {"atom": "Si152", "bonds_angstrom": {"O237": 1.614, "O145": 1.625, "O211": 1.636, "O233": 1.693}, "bond_angles_degrees": [94.5, 98.7, 109.7, 112.1, 112.2, 129.9], "iao_charge": 1.77, "iao_charge_in_the_clean_stack": 1.76}, {"atom": "O227", "bonds_angstrom": {"Hf46": 1.946, "Hf41": 1.963}, "bond_angles_degrees": [151.2], "iao_charge": -0.75, "iao_charge_in_the_clean_stack": -0.88}, {"atom": "Si163", "bonds_angstrom": {"O197": 1.595, "O240": 1.598, "O268": 1.606, "O202": 1.635}, "bond_angles_degrees": [107.5, 107.9, 108.8, 109.8, 110.9, 111.9], "iao_charge": 1.84, "iao_charge_in_the_clean_stack": 1.83}], "new_bonds_angstrom": {"Hf45–O146": 2.22, "O146–O249": 1.45, "Si152–O211": 1.64, "Si161–O268": 1.62, "Si163–O268": 1.61}, "broken_bonds_angstrom": {"Hf44–O149": 3.1, "O146–Si161": 3.5, "Si152–O227": 2.66, "Si163–O211": 4.03}, "largest_move_of_a_host_atom_angstrom": {"within 5 Å": 2.6, "beyond": 0.72}, "included_correction_for_periodic_images_eV": 0.0, "near_atoms_angstrom": {"O268": [0.0, 0.0, 0.0], "Si163": [-0.25, -1.33, 0.87], "Si161": [0.82, 1.32, -0.47], "O211": [-0.39, 2.38, -0.69], "O240": [-0.14, -0.95, 2.42], "O267": [2.04, 1.53, 0.58], "O202": [0.91, -2.41, 0.48], "O197": [-1.66, -1.98, 0.52], "O149": [1.57, 1.18, -1.87], "O249": [0.73, -1.29, -2.31], "Si184": [2.31, -2.14, -0.22], "O146": [2.04, -1.66, -1.82], "Si152": [-1.96, 2.31, -1.15], "O215": [3.06, -0.96, 0.55], "Si178": [3.4, 0.63, 0.63], "O237": [-2.64, 2.36, 0.31], "Hf46": [0.58, 0.64, -3.49], "O233": [-2.75, 1.18, -2.13], "O227": [-0.53, 2.23, -3.39], "O145": [-2.38, 3.59, -2.07], "Hf45": [1.42, -2.81, -3.63], "O191": [3.94, 0.11, -3.1], "O118": [1.9, 1.61, -4.76], "Hf41": [-0.83, 4.15, -3.7], "Hf44": [3.83, 1.86, -3.89], "O135": [3.95, 3.48, -2.48], "O97": [4.17, 0.92, -5.71], "O104": [3.45, 3.77, -4.99], "O121": [-5.65, 2.14, -4.14]}}, "change of HSE06's formation energy in a cell of twice the area, eV": 0.3, "higher_forms_without_the_electronic_search": {"r²SCAN": [{"eV_higher": 0.2, "net_spin_moment_mu_B": 0, "new_bonds_angstrom": {"Si152–O211": 1.65, "Si161–O268": 1.64, "Si163–O268": 1.63, "O211–O237": 1.47}, "broken_bonds_angstrom": {"Si152–O237": 2.51, "Si161–O211": 3.9, "Si163–O211": 3.67}}, {"eV_higher": 0.71, "net_spin_moment_mu_B": 2, "new_bonds_angstrom": {"Hf32–O227": 2.27, "Hf46–O268": 2.03, "Si152–O268": 1.59, "Si161–O249": 1.82}, "broken_bonds_angstrom": {"Si152–O227": 3.08}}, {"eV_higher": 0.76, "net_spin_moment_mu_B": 0, "new_bonds_angstrom": {"Si163–O268": 1.67, "O211–O268": 1.47}, "broken_bonds_angstrom": {"Si163–O211": 2.4}}, {"eV_higher": 0.86, "net_spin_moment_mu_B": 0, "new_bonds_angstrom": {"Si163–O268": 1.66, "O211–O268": 1.45}, "broken_bonds_angstrom": {"Si163–O211": 2.63}}, {"eV_higher": 1.17, "net_spin_moment_mu_B": 2, "new_bonds_angstrom": {"Hf46–O268": 2.3, "Si152–O268": 1.77}}, {"eV_higher": 1.2, "net_spin_moment_mu_B": 0, "new_bonds_angstrom": {"O149–O268": 1.52, "Si161–O268": 1.7}}, {"eV_higher": 1.3, "net_spin_moment_mu_B": 0, "new_bonds_angstrom": {"Si161–O249": 1.78, "Si178–O268": 1.77, "O267–O268": 1.51}}]}}, {"charge": "−1", "formation_energy_eV": {"HSE06": 3.14, "HISS": 3.58, "r²SCAN": 2.12}, "in_HSE06": {"net_spin_moment_mu_B": 1, "atoms": [{"atom": "O268", "bonds_angstrom": {"Si161": 1.649}, "iao_charge": -0.5}, {"atom": "O146", "bonds_angstrom": {"Si184": 1.647, "Si157": 1.837, "Hf49": 2.317}, "bond_angles_degrees": [90.2, 94.4, 157.9], "iao_charge": -0.9, "iao_charge_in_the_clean_stack": -0.93}, {"atom": "Si161", "bonds_angstrom": {"O149": 1.61, "O267": 1.612, "O211": 1.645, "O268": 1.649}, "bond_angles_degrees": [103.6, 107.1, 107.4, 110.1, 110.5, 118.0], "iao_charge": 1.79, "iao_charge_in_the_clean_stack": 1.78}, {"atom": "Si171", "bonds_angstrom": {"O142": 1.564, "O135": 1.624, "O253": 1.633, "O133": 1.654}, "bond_angles_degrees": [94.5, 98.3, 110.5, 111.7, 113.5, 123.4], "iao_charge": 1.78, "iao_charge_in_the_clean_stack": 1.77}, {"atom": "O248", "bonds_angstrom": {"Si189": 1.611, "Hf48": 2.038}, "bond_angles_degrees": [126.6], "iao_charge": -0.89, "iao_charge_in_the_clean_stack": -0.88}], "new_bonds_angstrom": {"Hf49–O146": 2.32, "O133–Si171": 1.65, "O146–Si157": 1.84, "Si161–O268": 1.65}, "broken_bonds_angstrom": {"O146–Si161": 4.19, "Si171–O248": 2.55}, "largest_move_of_a_host_atom_angstrom": {"within 5 Å": 1.25, "beyond": 1.33}, "hirshfeld_spins": {"O268": 0.87}, "hyperfine_couplings_MHz": [{"atom": "O268", "isotope": "O-17", "isotropic": -35.7, "principal_values": [-309.4, 100.1, 102.1]}, {"atom": "Si161", "isotope": "Si-29", "isotropic": 42.9, "principal_values": [41.2, 43.2, 44.5]}, {"atom": "O149", "isotope": "O-17", "isotropic": -7.1, "principal_values": [-25.3, 2.0, 2.1]}, {"atom": "O266", "isotope": "O-17", "isotropic": -3.5, "principal_values": [-7.1, -1.8, -1.7]}], "localised_orbitals": [{"eV": 3.53, "spin": "down", "filling": 0.0, "share_on_the_near_atoms": 0.98, "largest_shares": {"O268": 0.84}}], "included_correction_for_periodic_images_eV": 0.04, "near_atoms_angstrom": {"O211": [0.27, 0.3, -0.2], "Si163": [0.15, -1.11, 0.63], "Si161": [1.48, 1.39, -0.4], "O197": [-1.24, -1.83, 0.3], "O240": [0.19, -0.74, 2.2], "O202": [1.38, -2.12, 0.29], "O267": [2.59, 0.92, 0.68], "O249": [0.89, -1.17, -2.42], "O237": [-2.07, 2.16, 0.05], "O268": [0.97, 2.89, 0.03], "O149": [1.93, 1.46, -1.95], "Hf46": [0.5, 0.5, -3.28], "Si152": [-1.97, 2.22, -1.57], "Si184": [2.95, -2.37, 0.07], "Si178": [3.97, 0.15, 0.97], "O215": [3.71, -1.44, 1.17], "O146": [3.48, -2.14, -1.47], "Si189": [-5.2, 0.66, -1.02], "Si157": [3.85, -3.94, -1.61], "O135": [3.78, 3.64, -2.44], "O248": [-5.29, 2.11, -1.72], "Hf48": [-4.18, 2.77, -3.3], "Hf49": [4.92, -1.52, -3.18], "O142": [5.19, 4.01, -0.21], "Si171": [5.03, 4.39, -1.72], "O133": [4.38, -5.61, -1.87], "O253": [-5.17, 4.58, -2.74]}}, "change of HSE06's formation energy in a cell of twice the area, eV": -0.04, "higher_forms_without_the_electronic_search": {"HSE06": [{"eV_higher": 0.19, "net_spin_moment_mu_B": 1, "new_bonds_angstrom": {"Hf45–O146": 2.12, "O133–Si171": 2.01, "Si152–O211": 1.63, "Si161–O268": 1.62, "Si163–O268": 1.6}, "broken_bonds_angstrom": {"Hf44–O149": 3.12, "O146–Si161": 3.76, "Si152–O227": 2.58, "Si163–O211": 4.05}}], "r²SCAN": [{"eV_higher": 0.06, "net_spin_moment_mu_B": 1, "new_bonds_angstrom": {"Hf45–O146": 2.12, "O133–Si171": 1.99, "Si152–O211": 1.64, "Si161–O268": 1.62, "Si163–O268": 1.61}, "broken_bonds_angstrom": {"Hf44–O149": 3.06, "O146–Si161": 3.75, "Si152–O227": 2.61, "Si163–O211": 4.05}}, {"eV_higher": 0.19, "net_spin_moment_mu_B": 1, "new_bonds_angstrom": {"Hf32–O227": 2.24, "Hf46–O268": 2.04, "Si152–O268": 1.58, "Si161–O249": 1.84}, "broken_bonds_angstrom": {"Si152–O227": 3.08}}, {"eV_higher": 0.33, "net_spin_moment_mu_B": 1, "new_bonds_angstrom": {"Hf49–O146": 2.22, "O133–Si171": 1.97, "O146–Si157": 1.96, "Si152–O268": 1.64, "Si161–O268": 1.64, "Si189–O233": 1.82}, "broken_bonds_angstrom": {"Hf41–O227": 4.13, "O146–Si161": 4.35, "Si152–O233": 2.94}}, {"eV_higher": 0.43, "net_spin_moment_mu_B": 1, "new_bonds_angstrom": {"Hf49–O146": 2.23, "O133–Si171": 1.89, "O146–Si157": 1.97, "Si152–O268": 1.79, "Si161–O268": 1.68}, "broken_bonds_angstrom": {"O146–Si161": 4.38}}, {"eV_higher": 0.54, "net_spin_moment_mu_B": 1, "new_bonds_angstrom": {"Hf46–O268": 2.3, "Si152–O268": 1.76}}, {"eV_higher": 1.79, "net_spin_moment_mu_B": 1, "new_bonds_angstrom": {"Si152–O268": 1.56}, "broken_bonds_angstrom": {"Si152–O237": 2.72}}, {"eV_higher": 2.1, "net_spin_moment_mu_B": 1, "new_bonds_angstrom": {"Si161–O268": 1.66}}]}}, {"charge": "−2", "formation_energy_eV": {"HSE06": 5.18, "HISS": 6.36, "r²SCAN": 3.43}, "in_HSE06": {"net_spin_moment_mu_B": 0, "atoms": [{"atom": "O268", "bonds_angstrom": {"Si161": 1.642, "Si152": 1.661}, "bond_angles_degrees": [112.4], "iao_charge": -0.92}, {"atom": "Hf41", "bonds_angstrom": {"O265": 2.018, "O130": 2.035, "O105": 2.051, "O145": 2.084, "O94": 2.112, "O116": 2.126}, "iao_charge": 1.55, "iao_charge_in_the_clean_stack": 1.59}, {"atom": "O227", "bonds_angstrom": {"Si152": 1.593, "Hf46": 2.018}, "bond_angles_degrees": [137.7], "iao_charge": -0.88, "iao_charge_in_the_clean_stack": -0.88}, {"atom": "O146", "bonds_angstrom": {"Si184": 1.627, "Si157": 1.922, "Hf49": 2.227}, "bond_angles_degrees": [90.5, 95.6, 150.1], "iao_charge": -0.9, "iao_charge_in_the_clean_stack": -0.93}, {"atom": "Si161", "bonds_angstrom": {"O267": 1.625, "O149": 1.632, "O211": 1.634, "O268": 1.642}, "bond_angles_degrees": [100.0, 105.3, 107.6, 108.2, 117.6, 118.8], "iao_charge": 1.79, "iao_charge_in_the_clean_stack": 1.78}, {"atom": "Si152", "bonds_angstrom": {"O227": 1.593, "O237": 1.616, "O268": 1.661, "O145": 1.664}, "bond_angles_degrees": [101.1, 101.6, 101.6, 109.0, 120.5, 124.4], "iao_charge": 1.76, "iao_charge_in_the_clean_stack": 1.76}, {"atom": "O233", "bonds_angstrom": {"Si189": 1.796, "Hf48": 2.01, "Hf42": 2.086}, "bond_angles_degrees": [105.3, 111.5, 111.6], "iao_charge": -0.78, "iao_charge_in_the_clean_stack": -0.86}], "new_bonds_angstrom": {"Hf49–O146": 2.23, "O133–Si171": 2.0, "O146–Si157": 1.92, "Si152–O268": 1.66, "Si161–O268": 1.64, "Si189–O233": 1.8}, "broken_bonds_angstrom": {"Hf41–O227": 3.88, "O146–Si161": 4.39, "Si152–O233": 2.92}, "largest_move_of_a_host_atom_angstrom": {"within 5 Å": 1.44, "beyond": 1.39}, "included_correction_for_periodic_images_eV": 0.26, "near_atoms_angstrom": {"O211": [0.65, 0.14, 0.09], "Si163": [0.32, 0.74], "Si161": [1.35, 1.49, -0.52], "O197": [-1.11, -1.9, 0.35], "O227": [-0.85, 0.93, -1.85], "O240": [0.28, -1.04, 2.35], "O268": [0.25, 2.71, -0.43], "O202": [1.49, -2.34, 0.34], "Si152": [-1.22, 2.27, -1.07], "O249": [0.91, -1.32, -2.41], "O149": [1.83, 1.46, -2.08], "O267": [2.68, 1.57, 0.42], "O237": [-2.18, 2.34, 0.22], "Hf46": [0.47, 0.33, -3.25], "Si184": [3.06, -2.28, -0.04], "O215": [3.63, -1.02, 0.79], "Si178": [3.96, 0.57, 0.6], "O145": [-1.9, 3.17, -2.3], "O233": [-3.59, 1.08, -2.3], "O146": [3.48, -2.19, -1.61], "Hf42": [-3.31, -0.53, -3.6], "Si189": [-5.0, 0.82, -1.22], "Hf41": [-0.94, 4.31, -3.75], "Hf48": [-3.99, 2.77, -3.3], "Si157": [3.96, -4.05, -1.61], "O265": [-0.94, 5.56, -2.16], "O130": [1.08, 4.44, -4.02], "Hf49": [4.94, -1.58, -3.18], "O94": [-0.54, 2.99, -5.35], "O116": [-2.82, 3.93, -4.65], "O105": [-1.31, -5.57, -4.9]}}, "higher_forms_without_the_electronic_search": {"HSE06": [{"eV_higher": 0.18, "net_spin_moment_mu_B": 0, "new_bonds_angstrom": {"Hf49–O146": 2.25, "O133–Si171": 1.93, "O146–Si157": 1.96, "Si152–O268": 1.72, "Si161–O268": 1.61}, "broken_bonds_angstrom": {"O146–Si161": 4.4}}], "r²SCAN": [{"eV_higher": 0.11, "net_spin_moment_mu_B": 0, "new_bonds_angstrom": {"Hf49–O146": 2.24, "O133–Si171": 1.93, "O146–Si157": 1.98, "Si152–O268": 1.73, "Si161–O268": 1.62}, "broken_bonds_angstrom": {"O146–Si161": 4.41}}, {"eV_higher": 0.18, "net_spin_moment_mu_B": 0, "new_bonds_angstrom": {"Hf32–O227": 2.21, "Hf46–O237": 2.05, "Si151–O268": 1.62, "Si152–O268": 1.64, "Si161–O249": 1.8}, "broken_bonds_angstrom": {"Si151–O237": 4.19, "Si152–O227": 2.99}}, {"eV_higher": 0.27, "net_spin_moment_mu_B": 0, "new_bonds_angstrom": {"Hf32–O227": 2.21, "Hf46–O268": 2.05, "Si152–O268": 1.58, "Si161–O249": 1.8}, "broken_bonds_angstrom": {"Si152–O227": 2.99}}, {"eV_higher": 1.05, "net_spin_moment_mu_B": 0, "new_bonds_angstrom": {"Hf46–O268": 1.99, "Si152–O268": 1.65}}]}}], "to_add_to_HSE06's_formation_energies_eV": {"with O from amorphous SiO₂ that is in equilibrium with the element Si": 4.29}, "agreement_of_the_functionals": {"formation_energies_of_one_sign": "4 of 5"}, "run_times": ["r²SCAN relaxation in our DFT code, 27 runs (267 to 268 atoms): 128 to 2,488 s each on 16 vCPUs (AMD EPYC, AMD EPYC 9755, AMD EPYC 9R45, Intel Xeon, Intel Xeon 6975P-C).", "search of the defect's forms with the learned potential PET-MAD, 2 runs (268 atoms): 359 to 515 s each on 16 vCPUs (AMD EPYC, Intel Xeon).", "r²SCAN single point with a search for lower states in our DFT code, 4 runs (267 to 268 atoms): 174 to 740 s each on 32 vCPUs (AMD EPYC, Intel Xeon).", "r²SCAN rough single points on the proposed forms in our DFT code, 8 runs (268 atoms): 176 to 361 s each on 16 vCPUs (AMD EPYC, AMD EPYC 9755, Intel Xeon 6975P-C, Intel Xeon Platinum 8488C).", "relaxations with a learned potential, and not DFT, 10 runs (268 atoms): 7 to 25 s each on one shared H100.", "r²SCAN relaxation in our DFT code, 29 runs (268 atoms): 14 to 60 s each on one H100.", "r²SCAN single point with a search for lower states in our DFT code, 5 runs (268 atoms): 18 to 32 s each on one H100.", "HSE06 relaxation in our DFT code, 10 runs (267 to 268 atoms): 330 to 3,103 s each on 32 vCPUs (AMD EPYC, Intel Xeon).", "HSE06 single point with a search for lower states in our DFT code (267 atoms): 61 s on one H200.", "HSE06 single point with a search for lower states in our DFT code, 10 runs (268 atoms): 2,001 to 10,722 s each on 32 vCPUs (AMD EPYC, AMD EPYC 9755, Intel Xeon).", "HISS single point with a search for lower states in our DFT code, 5 runs (268 atoms): 1,993 to 3,967 s each on 32 vCPUs (AMD EPYC, AMD EPYC 9755, Intel Xeon).", "HISS single point with a search for lower states in our DFT code (267 atoms): 89 s on one H200.", "TASK single point with a search for lower states in our DFT code, 5 runs (268 atoms): 218 to 653 s each on 32 vCPUs (AMD EPYC, AMD EPYC 9755).", "TASK single point with a search for lower states in our DFT code (267 atoms): 20 s on one H200.", "HSE06 relaxation in our DFT code, 6 runs (534 to 535 atoms): 54 to 236 s each on one H100."]}